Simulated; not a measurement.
{"formula": "Ag2CdSiTe2Se2", "space_group": "C2", "property": "point defect", "of": {"defect": "interstitial H"}, "method": {"name": "HSE06 supercell at one k-point, with the atoms held where r²SCAN+rVV10 left them after a search in PBEsol, and corrected for its size", "program": "VASP 6.6.1, with our DFT code for the band gap and the permittivities, and pydefect 0.10.1 for the correction", "known_error": "Hydrogen's levels were 0.09 eV from measured ones on average in eight semiconductors."}, "notes": ["Charges from +1 to −1 were calculated, in a supercell of 48 atoms whose images lie 11.4 Å apart. There, at one mean-value k-point, away from Γ, VASP relaxed twelve defect structures with PBEsol, and then, with r²SCAN+rVV10, the best at each charge that the defect held. A relaxation stops, often at its first step in the second functional, once it is predicted to gain under 4 meV more in the first or 8 meV in the second, and that gain is counted. One that runs out of steps may have up to 50 meV left. The size correction (after Kumagai and Oba) uses a static permittivity of 10.2 to 11.5 by axis.", "Only its likeliest places were calculated, so a lower one may have been missed. Only the nearest neighbours are listed, so longer bonds may be left out.", "The remaining notes are on the crystal's structure and ground state.", "r²SCAN+rVV10 puts Cu's and Ag's filled d levels too high, so such a compound's gap is typically 0.6 to 1.1 eV too narrow, and can close.", "With spin–orbit coupling a gap in r²SCAN+rVV10 is usually too narrow, so it needn't be nearer the real one than the gap without."], "structure": {"cell": {"a": 13.541, "b": 6.044, "c": 6.004, "beta": 114.75}, "sites": [["Ag", "4c", 0.2487, 0, 0.2842], ["Cd", "2a", 0, 0.533, 0], ["Si", "2b", 0, 0.051, 0.5], ["Te", "4c", 0.1277, 0.8039, 0.8387], ["Se", "4c", 0.1102, 0.253, 0.3738]], "relaxed_in": "r²SCAN+rVV10", "starting_structure": "a calculated one from the Open Quantum Materials Database"}, "values": {"host_band_gap_eV": 1.33, "stable_charges": [1, -1], "transition_levels": [{"charges": "+1/-1", "above_valence_band_eV": 0.77, "below_conduction_band_eV": 0.56}]}, "ground_state": {"method": "r²SCAN+rVV10", "program": "our DFT code", "energy_above_hull_meV_per_atom": 60, "magnetic_order": "none"}, "notes_on_the_results": {"notes": ["VASP then ran HSE06 on three of the defect's structures and on the perfect cell, with the atoms held. Those are the states that were stable in r²SCAN or might become so, and the hybrid hasn't tested any other charge. The valence-band top is the perfect cell's highest level, moved by r²SCAN's step from its k-point to the true top, and the gap of 1.3 eV is HSE06's by our DFT code. These values leave out spin–orbit coupling, which narrows the ground state's gap by 0.11 eV.", "As the Fermi level rises through the gap, the defect's charge goes from +1 to −1. (+1/−1) lies 0.77 eV above the valence-band top and 0.56 eV below the conduction-band bottom. It takes more than one electron at once (negative U), and there the charge 0 lies 0.31 eV higher.", "Counting from the valence-band top, the study from r²SCAN+rVV10's energies, in the same gap, has (+1/−1) at 0.67 eV.", "At a charge of +1, it has 1 Se at 1.54 Å. At a charge of −1, it has 1 Si at 1.50 Å, and one Si atom has moved 0.9 Å towards it."]}, "run_times": {"this_property": ["Our DFT code, r²SCAN single point, 2 runs (8 atoms): 10 s (48 k-points) and 22 s (200 k-points) on 4 vCPUs.", "Our DFT code, r²SCAN single point with band energies, 3 runs (8 atoms, 96 k-points): from 16 s (bands at 17 k-points) to 44 s (bands at 180 k-points) on 4 vCPUs, summing to 96 s.", "Our DFT code, HSE06 single point with band energies (8 atoms, 75 k-points, bands at 2 k-points): 2.4 min on 16 vCPUs (AMD EPYC).", "Our DFT code, HSE06 single point (8 atoms, 75 k-points): 1.8 min on 16 vCPUs (AMD EPYC).", "Our DFT code, r²SCAN single point with band energies (8 atoms, 100 k-points, bands at 4 k-points): 16 s on 4 vCPUs (AMD EPYC).", "Our DFT code, r²SCAN DFPT Γ-point phonons, permittivity and Born charges with their ground state (8 atoms, 96 k-points, 648-point k-mesh for the density and further k-points of its own for the field's response): 3.2 min on 16 vCPUs (AMD EPYC).", "pydefect, finite-size charge corrections, 17 runs: 2 s each on 4 vCPUs, summing to 34 s.", "Its runs, timed or not, include those on the perfect crystal, and the semilocal search for the defect's structures."]}}